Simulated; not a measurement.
{"formula": "La3YMn4Si4", "space_group": "P4mm", "property": "altermagnetism and spin splitting", "method": {"name": "r²SCAN", "program": "dft", "known_error": "Its classing of a given order agreed with a second analysis for all 137 antiferromagnets in our tests, so it is as sure as the calculated order and structure."}, "notes": ["These values belong to the calculated collinear order, which may well not be the real one, and another order would have others.", "The remaining notes are on the crystal's structure and ground state.", "r²SCAN can give a metal moments that are too large, or that the real one lacks, and can choose the wrong order.", "r²SCAN's large moments on Mn made several metals' volumes over 5% too large in our tests."], "values": {"is_altermagnet": false, "largest_spin_moment_within_a_sphere_μB": 3.63, "best_other_order_less_best_altermagnet_meV_per_magnetic_atom": -7.7}, "structure": {"cell": {"a": 4.152, "c": 14.966}, "sites": [["La", "1a", 0, 0, 0], ["La", "1a", 0, 0, 0.4902], ["La", "1b", 0.5, 0.5, 0.6641], ["Y", "1b", 0.5, 0.5, 0.1613], ["Mn", "2c", 0.5, 0, 0.3203], ["Mn", "2c", 0.5, 0, 0.8331], ["Si", "1a", 0, 0, 0.2187], ["Si", "1a", 0, 0, 0.7348], ["Si", "1b", 0.5, 0.5, 0.419], ["Si", "1b", 0.5, 0.5, 0.9324]], "relaxed_in": "r²SCAN", "starting_structure": "a calculated one from the Materials Project"}, "ground_state": {"method": "r²SCAN", "program": "dft", "energy_above_hull_meV_per_atom": 10, "magnetic_order": "antiferromagnetic"}, "notes_on_the_results": {"notes": ["In the calculated order, spins are opposed in all of the Mn1–Mn1 pairs at 2.94 Å and in all of the Mn2–Mn2 pairs at 2.94 Å. An element's sites are numbered as they come in the structure. The real crystal's pattern can be another.", "It isn't an altermagnet, since a translation takes one spin's atoms to the other's, which makes the two spins' bands the same at every k-point. Of the orders that were searched, the best altermagnet lies 7.7 meV per Mn higher. The two oppose about the same shares of the near pairs of spins, so a list of orders by those shares may show them as one."]}}